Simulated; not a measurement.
{"formula": "KSrP", "space_group": "Pnma", "property": "relaxed structure and formation energy", "method": {"name": "r²SCAN+rVV10", "program": "dft"}, "notes": ["A learned potential took the relaxation's first steps, and DFT finished it. No distortion of lower symmetry was looked for, except any that an order of spins or orbitals brings, so the crystal may be unstable against one.", "The hull is built from a list of measured and predicted phases of these elements, in the same method. Most of those were relaxed by a learned potential and then loosely by DFT, which in a few left the potential's cell as it was.", "The formation energy is relative to bcc K, fcc Sr (ferromagnetic in r²SCAN+rVV10, unlike the real metal; the moments lower that metal by about 8 meV per Sr atom) and black P (measured enthalpies usually start from red P or else from white P, which lies higher).", "The gap in r²SCAN+rVV10 is typically 20 to 30% too narrow, by our tests."], "structure": {"cell": {"a": 8.366, "b": 5.084, "c": 8.844}, "sites": [["K", "4c", 0.0144, 0.25, 0.1736], ["Sr", "4c", 0.1537, 0.25, 0.5862], ["P", "4c", 0.2887, 0.25, 0.9038]], "relaxed_in": "r²SCAN+rVV10", "before_relaxation": {"source": "a calculated one from the Open Quantum Materials Database", "space_group": "Pnma", "cell": {"a": 8.542, "b": 5.104, "c": 8.862}, "sites": [["K", "4c", 0.0202, 0.25, 0.1691], ["Sr", "4c", 0.1509, 0.25, 0.5847], ["P", "4c", 0.2926, 0.25, 0.9004]]}}, "values": {"formation_energy_eV_per_atom": -0.93, "energy_above_hull_meV_per_atom": 0, "cohesive_energy_eV_per_atom": 3.07, "band_gap_eV": 2.0, "gap_is_direct": true, "least_direct_gap_eV": 2.0, "density_g_per_cm3": 2.78, "volume_Å3_per_atom": 31.35, "magnetic_order": "none", "dimensions_of_bonding": 3, "is_polar": false, "nearest_neighbours_Å": {"Sr–P": 3.03, "K–P": 3.31}, "neighbours": {"K": "5 P (1 at 3.31, 2 at 3.65 and 2 at 3.66 Å) and 2 Sr at 3.60 Å [1 more P at 4.19 Å]", "Sr": "4 P (1 at 3.03 and 3 at 3.05 Å) [SrP₄ tetrahedron, angles 100 to 116°]", "P": "4 Sr (1 at 3.03 and 3 at 3.05 Å) and 5 K (1 at 3.31, 2 at 3.65 and 2 at 3.66 Å)"}, "shortest_distances_of_other_pairs_Å": {"Sr–Sr": 3.92, "K–K": 3.99}, "lowest_mixture_of_other_formulas": [{"formula": "Sr5P4", "space_group": "Cmce", "share_of_atoms": 0.6, "formation_energy_eV_per_atom": -1.302, "structure_is_by_analogy": true}, {"formula": "K3P", "space_group": "P6_3/mmc", "share_of_atoms": 0.267, "formation_energy_eV_per_atom": -0.36, "structure_is_from": "the Materials Project"}, {"formula": "K", "share_of_atoms": 0.133}], "energy_above_that_mixture_meV_per_atom": -53}, "notes_on_the_results": {"notes": ["Through its 4 P, Sr shares edges with 2 Sr, and corners with 8 Sr (Sr–P–Sr 113 to 123°). That count leaves out K.", "Estimates put some other structures of this formula higher. They rest partly on a stored DFT result in the DFT code's r²SCAN, shifted by a fit to the scale of the DFT code's r²SCAN+rVV10, and partly on a structure that a learned potential relaxed, and DFT didn't. The nearest are in space groups P4/nmm and P-62m, and are estimated to lie about 60 and 165 meV per atom higher.", "The relaxed crystal is itself among the listed phases, one from OQMD.", "No moments survive from a start with parallel spins.", "The band gap is direct, at Γ."], "on_the_method": {"known_error": "On compounds with a large volume per atom in our tests, it missed measured formation enthalpies by 0.06 eV per atom and volumes by 1.7% on average. Its competing phases and elements may have used any of our builds. Put on one zero, their energies agreed within 0.13 meV per atom in nine of ten, but about one magnetic run in fifty ended in another state."}}, "run_times": {"relaxation_and_ground_state": ["The learned potential PET-MAD, first guess at the structure, which DFT may not use (12 atoms): 11 s on 4 vCPUs (AMD EPYC).", "r²SCAN+rVV10 single point, 2 runs (12 atoms): 20 s (108 k-points) and 22 s (24 k-points, spin-polarised) on 4 vCPUs (Intel Xeon).", "r²SCAN+rVV10 relaxation (12 atoms, 24 k-points, 5 steps): 22 s on 4 vCPUs (Intel Xeon).", "r²SCAN+rVV10 single point with band energies (12 atoms, 24 k-points, bands at 54 k-points): 7 s on 16 vCPUs (Intel Xeon).", "r²SCAN+rVV10 single point with band energies (12 atoms, 24 k-points, bands at 9 k-points): 14 s on 4 vCPUs (Intel Xeon).", "Together these used 7.8 vCPU-minutes."]}}